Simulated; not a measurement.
{"formula": "La2GeBi", "space_group": "Cmcm", "property": "plasma frequency and Fermi velocity", "method": {"name": "r²SCAN+rVV10", "program": "The DFT code and BoltzTraP2 26.3.1", "known_error": "In our tests on 28 metals, its plasma frequencies missed the measured ones by 13% in the median and were mostly too high, most of all in the magnets Fe and FeSn, at 1.7 and 2.6 times the measured."}, "notes": ["BoltzTraP2 interpolated the bands from 385 irreducible k-points. The sums over the Fermi surface are at 300 K, without spin–orbit coupling. The plasma frequency is Drude's, unscreened. All electrons are taken to have one mean free path λ, which isn't calculated. Correlations that make electrons heavier are left out."], "values": {"plasma_frequency_eV": 2.23, "rms_fermi_velocity_1e5_m_per_s": 3.38, "resistivity_times_mean_free_path_1e-16_ohm_m2": 35.5, "lowest_plasma_frequency_eV": 1.69, "highest_plasma_frequency_eV": 2.88, "resistivity_times_mean_free_path_along_best_axis_1e-16_ohm_m2": 20.3, "resistivity_times_mean_free_path_along_worst_axis_1e-16_ohm_m2": 63.3}, "structure": {"cell": {"a": 4.69, "b": 24.689, "c": 4.398}, "sites": [["La", "4c", 0, 0.0595, 0.25], ["La", "4c", 0, 0.3214, 0.25], ["Ge", "4c", 0, 0.4612, 0.25], ["Bi", "4c", 0, 0.1885, 0.25]], "relaxed_in": "r²SCAN+rVV10", "starting_structure": "a calculated one from the Alexandria database"}, "ground_state": {"method": "r²SCAN+rVV10", "program": "dft", "energy_above_hull_meV_per_atom": 99, "magnetic_order": "none"}, "notes_on_the_results": {"notes": ["The plasma frequency is 2.88 eV along c, 1.93 along b and 1.69 along a, with a root mean square of 2.23. On their own k-mesh, these sums have 0.53 states per eV and atom at the Fermi level.", "The resistivity times λ is 20.3 × 10⁻¹⁶ Ω m² along c, 51.4 along b and 63.3 along a, with a harmonic mean of 35.5."]}, "run_times": {"this_property": ["r²SCAN+rVV10 single point with band energies, 5 runs (8 atoms, 243 k-points): from 11 s (bands at 68 k-points) to 35 s (bands at 320 k-points) on 16 vCPUs (AMD EPYC), summing to 97 s.", "BoltzTraP2, band interpolation and Boltzmann transport, 3 runs (8 atoms, 6 bands): from 2 s (68 irreducible k-points) to 4 s (385 irreducible k-points) on 4 vCPUs (AMD EPYC), summing to 9 s.", "Together these used 26 vCPU-minutes."]}}